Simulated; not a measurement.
{"title": "Selective deposition: Hf(NMe₂)₄ [tetrakis(dimethylamido)hafnium] on a layer of the inhibitor toluidine [p-toluidine] on bare Ru(0001)", "layer": {"each_molecule_binds_by": "toluidine → C₇H₈N* + ½ H₂", "molecules_in_the_full_cell": 3, "molecules_per_nm2": 1.9, "note": "The layer is taken as given here, whether or not it would form and last at a process's temperature."}, "notation": "A star marks what is bound to the surface, and an inhibitor's group is written as its formula in square brackets.", "series": [{"series": "Selective deposition: Hf(NMe₂)₄ [tetrakis(dimethylamido)hafnium] on a layer of toluidine [p-toluidine] on each surface", "what_changes": "the surface"}, {"series": "Selective deposition: each precursor on a layer of toluidine [p-toluidine] on bare Ru(0001)", "what_changes": "the precursor"}, {"series": "Selective deposition: Hf(NMe₂)₄ [tetrakis(dimethylamido)hafnium] on a layer of each inhibitor on bare Ru(0001)", "what_changes": "the inhibitor"}], "method": {"slab": "The slab was cut from the bulk crystal, with 4 atomic layers. The lowest 2 are held at the bulk's places. Its pattern was then repeated in a wider cell. Learned potentials proposed the layer's packing. For this record DFT relaxed all but the 50 held atoms of the slab's 148 (Ru₁₀₀C₂₁H₂₄N₃), in a periodic cell of 13.49 by 13.49 Å at 120° (1.57 nm²) that is 30 Å high. Those atoms and that height are the full layer's.", "dft": "Plane-wave PAW DFT, with a cutoff of 510 eV (around which the plane waves fade out), a 2×2 mesh of k-points shifted from Γ by 0.5 and 0.5 of a step, Gaussian smearing of 0.2 eV and a dipole correction. Each gas is one molecule in a box, at the same cutoff. Structures were converged on r²SCAN+rVV10's own forces, to 0.05 eV/Å, or at worst 0.1, unless a doubt says otherwise, by our optimiser, in which a learned potential only chooses the next point. Each energy is then a single point with a search for lower electronic states, magnetic ones included. The values in optB88-vdW and rev-vdW-DF2 are such single points on r²SCAN+rVV10's structures, and not those methods' own minima or saddles.", "search": "The structures were proposed by the potential PET-MAD (PET-MAD-S 1.6, learned from r²SCAN without spin), with D3(BJ) added. For binding, the whole precursor was dropped on the layer from up to 32 starts, and the lowest were briefly annealed with the layer. A reaction's own start counts as bound too, unless the potential's way in to it has a hump that would hinder it. A lower start behind such a hump is noted, or listed as a reaction if it binds by over 1.8 eV. Each search's energies count from the lowest, in DFT, of a few forms of the layer alone, among them any lower one that it had itself made. These reactions were searched, unless a note says otherwise: the sort that is fastest on the clean face and up to two others, at the roomiest places that the layer leaves, and the likeliest of a few sorts of attack on the inhibitor. For each, the precursor was lowered into the layer from up to 32 starts, held with its bonds half made, and annealed. The lowest structures were climbed to saddles, or scanned along those bonds. Where the top was low, the precursor was also drawn back out by stages, to look for a higher point on its way in. DFT then converged the best path's top and its products, but didn't follow the path between them. A saddle has a negative curvature in DFT along the reacting bonds, and may have soft unstable motions besides. Where none was reached, the top is a structure that springs held, without the springs' energy, which can lie above or below the true saddle. Where the way in has a top too, the values are for the one whose free energy at 500 K is estimated to be higher, and each rate takes whichever is higher by its own method and temperature. A second learned potential also annealed some of the best structures, and its structure is used where DFT found that clearly lower. A lower pose or path, or another reaction altogether, may exist.", "states": "All of these are r²SCAN+rVV10's, unless a key names another method. An atom's number is its place in the cell, and a bonded neighbour is any atom within about 1.3 times the sum of the covalent radii, which at a saddle can be a mere contact. Energies count from the surface before the step, with any arriving gas far away. The dipole is the whole cell's, and is positive where its positive end is on top. The room above a site is the mean distance to the inhibitors' nearest heavy atom from points 1.5, 3 and 4.5 Å above it, each counted up to 6 Å. Positions are those of the precursor and the atoms that hold it, with the vacuum along +z.", "rates": "Rates are by transition-state theory, from each named method's energies on r²SCAN+rVV10's structures, with a value for each temperature. The spread is the range of the methods' logarithms. rev-vdW-DF2 and optB88-vdW are close kin, so their agreement shows little. Gases are ideal, with their translation, rigid rotation, symmetry number and spin. Estimated vibrations come from a rule of ours, which turns a gas's rigid motions into soft vibrations and is fitted to calculated ones, so their prefactors are only typical ones. On 919 calculated states, most of them outside that fit, it misses the free energy's thermal part by 12% on average (about 13-fold in a rate at 280 °C), and by far more with bulky ligands, so it's shifted to match a like calculated state where there is one. For a bulky precursor that is bonded or reacting on an insulator's layer, that shift instead comes from fits of ours to how tightly its structure is held, made on about 4,000 calculated states. With each face left out in turn, they miss those states' thermal part by 5% on average (about threefold in a rate at 250 °C). They're less sure in the most crowded states, and at a top that is no saddle. On a conductor's layer the same fits are used, and are less sure, since they were made on insulators. They're corrected there by half of their mean miss on the clean face, for that precursor or else for others. Every site is taken to cover 0.2 nm², to match the calculated one, to ignore its neighbours and to trap each molecule that strikes it while it's empty. Desorption follows from that by detailed balance. “At once” marks a constant over kT/h, about 10¹³ s⁻¹, where this theory fails and no spread is given. A reaction's rate is how fast an unreacted site is converted for good, if that were its only reaction. A product can fall back until its by-product leaves, or until a further step uses it up, which is assumed to take a second. Only the time that a site spends unreacted is counted, so a rate can exceed that step's. An H atom that splits off an arriving molecule on a metal is assumed not to return. The rate includes the wait for a molecule, so it can't exceed the collisions, and methods that all reach that limit may still differ on the barrier. Tunnelling, other conformers and a weakly bound molecule's free gliding are left out, so the spread isn't the whole error. These are single steps on an ideal face, and not rates of growth."}, "known_errors": ["This method's transition states missed our check against measurements: r²SCAN+rVV10 put 18 of 19, mostly of small molecules on silicon and metals, lower against the gas than experiments do, and was off by 0.38 eV on average (76% of their mean size, or 3.7 decades in a rate at 250 °C), and rev-vdW-DF2 by 0.30 eV (59%). A second check judged r²SCAN+rVV10's mean errors by pass marks that we fixed beforehand. Its measurements are mostly of small molecules, and its desorptions mostly of weakly bound ones, near 200 K. The 55 free-energy barriers to desorption from metals were 22% off, mostly too high, which passes, but is no better than guessing one value for all (rev-vdW-DF2 was 30% off, mostly too low, and misses). Without Au and Ag r²SCAN+rVV10's error is 32%, which would miss. The 31 on bare oxides and graphite were 18% off, which passes (rev-vdW-DF2 was 29% off, and misses). The 20 prefactors of desorption were 1.5 decades off, mostly too high, which only just passes, but is no better than guessing one value for all. The 16 free-energy barriers to a first reaction on metals were 26% off, mostly too low, which misses (rev-vdW-DF2 was 26% off, mostly too low, and misses). The 14 free-energy barriers to a layer's decomposition on metals were 51% off, mostly too high, which misses, and is no better than guessing one value for all (rev-vdW-DF2 was 50% off, and misses). The worst was four times too high, in a perfect layer that left its fragments no free site, and 3 more layers gave no value. The 10 chances that a precursor reacts at a collision were 4.2 decades off, too high in 8, which misses, and is no better than guessing one value for all (rev-vdW-DF2 was 4.0 decades off, too high in 8, and misses). About half of those references are our estimates from the dose that saturates a face, whereas the calculation is for its best site. The 12 chances that H₂ or CH₄ reacts at a collision with a metal were 1.6 decades off, too high in 12, which passes (rev-vdW-DF2 was 1.0 decades off, too high in 10, and passes). The 43 full layers' densities were 27% off, which misses. On metals the outcome was right for 42 of 43 molecules that react on heating, and 18 of 27 that leave whole, which misses. Another 5 of its slowest cases hadn't ended. No rate was checked for a precursor of Mo, Ru or Hf, on a native oxide, or for any precursor on a layer.", "The layer is one packing in a small periodic cell, on an ideal slab, and a missing molecule repeats in every cell. A real layer has a range of gaps, and boundaries and dirt, and can spread aside to make room. A co-reactant can also change it, as by hydrolysing a silane's remaining ligands. So these numbers don't say whether a real film grows. No barrier in a layer has been checked against a measurement.", "Forty cases on layers were searched again, from another seed and with twice the effort. In r²SCAN+rVV10, 76 bound states moved by 0.06 eV on average (5% of the binding), and three were lower by 0.2 to 0.9 eV. 126 reactions' tops moved by 0.15 eV (13% of their mean distance from the gas's level): 12 were lower by 0.2 to 1.3 eV, and 14 higher by 0.2 to 1.0. So the fastest rate at 250 °C moved over a hundredfold on 17 of 75 faces. Both searches share their potentials and their rules for sites, and can miss the same path.", "Outside the rates, energies are electronic ones, extrapolated to no smearing, with no zero-point, thermal or entropy terms and no spin–orbit coupling. They hold for this slab and coverage, and the slab's size wasn't varied for this case.", "These are calculated steps on ideal slabs, and no forecast of whether or where a film grows, even where the methods agree. A rule that we built on such steps called 22 of 50 published cases of selective deposition rightly (44%), where always saying “no selectivity” gets 25."], "on_the_full_layer": {"the_layer_alone": {"room_above_the_roomiest_site_Å": 3.1, "work_function_eV": 3.59, "dipole_e_Å": 1.34}, "binding": {"value": {"quantity": "adsorption energy of the whole precursor, which is negative where it binds", "eV": {"r²SCAN+rVV10": -0.88, "optB88-vdW": -1.01, "rev-vdW-DF2": -0.72}, "agreement": "The slab's 3 methods with dispersion agree on the sign, and span 0.29 eV, or 33% of r²SCAN+rVV10's value."}, "held_by": "no bond or hydrogen bond, going by distances", "shortest_distances_Å": {"its H to an inhibitor's H": 2.18}, "height_of_its_Hf_above_the_undisturbed_layer's_highest_heavy_atom_Å": 3.0, "bader_charge_of_the_bound_molecule_e": 0.02}, "reactions": [{"sort": "scission of one of its C–H bonds", "equation": "Hf(NMe₂)₄ → C₈H₂₃HfN₄* + H*, by C–H scission", "outcome": "DFT converged a saddle. On the way in between the inhibitors, the potential found no hump that lay above both its own top of the reaction and a level 1.1 eV under the gas.", "doubts": ["Some of these results are doubtful; see the notes after them."], "values": [{"quantity": "energy of the saddle, from the layer and the gas apart", "eV": {"r²SCAN+rVV10": 0.56, "optB88-vdW": 0.61, "rev-vdW-DF2": 0.81}, "agreement": "The slab's 3 methods with dispersion agree on the sign, and span 0.25 eV, or 45% of r²SCAN+rVV10's value."}, {"quantity": "barrier, from the bound precursor to the saddle", "eV": {"r²SCAN+rVV10": 1.44, "optB88-vdW": 1.62, "rev-vdW-DF2": 1.52}, "agreement": "The slab's 3 methods with dispersion span 0.18 eV, or 13% of r²SCAN+rVV10's value."}, {"quantity": "that top less the same reaction's on the clean face, each from its own reactants apart, in its own cell and at its own best site, which needn't be the same one", "eV": {"r²SCAN+rVV10": 4.14, "optB88-vdW": 3.33, "rev-vdW-DF2": 3.64}, "agreement": "The slab's 3 methods with dispersion agree on the sign, and span 0.81 eV, or 20% of r²SCAN+rVV10's value."}, {"quantity": "reaction energy with all the products on the surface, from the layer and the gas apart", "eV": {"r²SCAN+rVV10": -0.24, "optB88-vdW": -0.02, "rev-vdW-DF2": 0.12}, "agreement": "The slab's 3 methods with dispersion disagree on the sign, and span 0.36 eV, or 150% of r²SCAN+rVV10's value."}], "states": [{"state": "the reaction's top", "energy_eV": 0.56, "lengths_Å": {"C150–H154": 1.77, "H154–Ru83": 2.07, "C150–Ru88": 2.57}, "height_of_its_Hf_above_the_undisturbed_layer's_highest_heavy_atom_Å": 2.4, "bonded_neighbours_Å": {"Ru83": "9 Ru at 2.55 to 2.75", "Ru88": "H154 1.81, 9 Ru at 2.59 to 2.72", "C150": "H155 1.08, H153 1.09, N151 1.36", "H154": "Ru88 1.81, Ru87 1.92"}, "bader_charges_e": {"Ru83": 0.05, "Ru88": 0.05, "C150": 0.42, "H154": -0.2}, "work_function_eV": 2.98, "dipole_e_Å": 1.87}, {"state": "the products on the surface", "energy_eV": -0.24, "lengths_Å": {"C150–H154": 2.63, "H154–Ru83": 1.82, "C150–Ru88": 2.23}, "height_of_its_Hf_above_the_undisturbed_layer's_highest_heavy_atom_Å": 2.1, "bonded_neighbours_Å": {"Ru83": "H154 1.82, 9 Ru at 2.56 to 2.74", "Ru88": "H154 1.78, C150 2.23, 9 Ru at 2.61 to 2.77", "C150": "H155 1.11, H153 1.20, N151 1.42, Ru88 2.23, Ru92 2.32", "H154": "Ru88 1.78, Ru83 1.82"}, "bader_charges_e": {"Ru83": 0.06, "Ru88": 0.16, "C150": 0.16, "H154": -0.28}, "work_function_eV": 3.29, "dipole_e_Å": 1.59}], "notes_on_the_results": {"doubts": ["Its saddle wasn't followed down to the reactants and the products."]}}, {"sort": "scission of its Hf–NMe₂ bond", "equation": "Hf(NMe₂)₄ → Hf(NMe₂)₃* + NMe₂*"}, {"sort": "an attack at the inhibitor's own N–H", "equation": "[C₇H₇N]H* + Hf(NMe₂)₄ → [C₇H₇N]Hf(NMe₂)₃* + HNMe₂"}], "rates": {"celsius": [150, 250, 350], "gas_pressure_Pa": 10, "log10_collisions_with_a_site_per_second": [4.1, 4.1, 4.0], "the_whole_molecule": {"vibrations": "estimated", "entropy_of_adsorption_J_per_mol_K_at_250_C_and_1_bar": -215, "desorption": {"log10_prefactor_per_second_at_250_C": 19.1, "arrhenius_activation_energy_eV_at_250_C": {"r²SCAN+rVV10": 0.76, "optB88-vdW": 0.9}, "log10_rate_constant_per_second": {"r²SCAN+rVV10": [10.0, 11.8, 12.9], "rev-vdW-DF2": [11.9, "at once", "at once"], "optB88-vdW": [8.3, 10.4, 11.8], "spread": [3.6, null, null]}}, "log10_share_of_sites_taken_if_it_did_not_react": {"r²SCAN+rVV10": [-5.9, -7.7, -8.9], "rev-vdW-DF2": [-7.8, -9.2, -10.2], "optB88-vdW": [-4.2, -6.3, -7.7], "spread": [3.6, 2.9, 2.5]}}, "reactions": [{"equation": "Hf(NMe₂)₄ → C₈H₂₃HfN₄* + H*, by C–H scission", "note": "By r²SCAN+rVV10 at 150 °C its H could return within a second, so its rate holds only if that H is carried off.", "vibrations": "estimated", "over_its_transition_state_from_the_bound_molecule": {"log10_prefactor_per_second_at_250_C": 11.3, "log10_rate_constant_per_second": {"r²SCAN+rVV10": [-3.5, -0.6, 1.3], "rev-vdW-DF2": [-4.4, -1.4, 0.6], "optB88-vdW": [-5.6, -2.4, -0.2], "spread": [2.1, 1.8, 1.5]}}, "log10_rate_per_site_per_second_if_it_were_the_only_reaction": {"r²SCAN+rVV10": [-9.3, -8.3, -7.6], "rev-vdW-DF2": [-12.2, -10.7, -9.6], "optB88-vdW": [-9.9, -8.7, -7.9], "spread": [2.9, 2.4, 2.0]}}, {"equation": "Hf(NMe₂)₄ → Hf(NMe₂)₃* + NMe₂*"}, {"equation": "[C₇H₇N]H* + Hf(NMe₂)₄ → [C₇H₇N]Hf(NMe₂)₃* + HNMe₂, where the inhibitor's group is in square brackets", "vibrations": "estimated", "over_its_transition_state_from_the_bound_molecule": {"log10_prefactor_per_second_at_250_C": 10.9, "arrhenius_activation_energy_eV_at_250_C": {"r²SCAN+rVV10": 0.81, "rev-vdW-DF2": 0.77, "optB88-vdW": 0.84}, "log10_rate_constant_per_second": {"r²SCAN+rVV10": [1.3, 3.1, 4.4], "rev-vdW-DF2": [1.8, 3.5, 4.7], "optB88-vdW": [0.9, 2.8, 4.1], "spread": [0.9, 0.7, 0.6]}}, "log10_reverse_rate_constant_per_second": {"r²SCAN+rVV10": [8.4, 9.7, 10.5], "rev-vdW-DF2": [10.3, 11.2, 11.8], "optB88-vdW": [9.2, 10.3, 11.1], "spread": [1.9, 1.5, 1.3]}, "desorption_of_its_by_product": "at once", "log10_chance_that_a_colliding_molecule_reacts_before_it_leaves": {"r²SCAN+rVV10": [-8.7, -8.6, -8.6], "rev-vdW-DF2": [-10.1, -9.8, -9.5], "optB88-vdW": [-7.4, -7.6, -7.7], "spread": [2.7, 2.2, 1.8]}, "log10_rate_per_site_per_second_if_it_were_the_only_reaction": {"r²SCAN+rVV10": [-4.6, -4.6, -4.5], "rev-vdW-DF2": [-6.0, -5.7, -5.5], "optB88-vdW": [-3.3, -3.5, -3.6], "spread": [2.7, 2.2, 1.9]}}]}}, "on_the_layer_with_one_molecule_missing": {"the_layer_alone": {"room_above_the_roomiest_site_Å": 5.0, "work_function_eV": 3.94, "dipole_e_Å": 1.06}, "binding": {"value": {"quantity": "adsorption energy of the whole precursor, which is negative where it binds", "eV": {"r²SCAN+rVV10": -2.41, "optB88-vdW": -1.92, "rev-vdW-DF2": -1.79}, "agreement": "The slab's 3 methods with dispersion agree on the sign, and span 0.62 eV, or 26% of r²SCAN+rVV10's value."}, "held_by": "bonding of its Hf to the face's Ru and bonding of its N to the face's Ru", "shortest_distances_Å": {"its N to the face's Ru": 2.19, "its Hf to the face's Ru": 2.98}, "height_of_its_Hf_above_the_undisturbed_layer's_highest_heavy_atom_Å": -0.1, "bader_charge_of_the_bound_molecule_e": 0.05}, "reactions": [{"sort": "scission of one of its C–H bonds", "equation": "Hf(NMe₂)₄ → C₈H₂₃HfN₄* + H*, by C–H scission", "outcome": "DFT converged a saddle, which in the learned potential leads from the whole precursor to the products. On the way in between the inhibitors, the potential found no hump that lay above both its own top of the reaction and a level 1.1 eV under the gas.", "values": [{"quantity": "energy of the saddle, from the layer and the gas apart", "eV": {"r²SCAN+rVV10": -2.12, "optB88-vdW": -1.58, "rev-vdW-DF2": -1.53}, "agreement": "The slab's 3 methods with dispersion agree on the sign, and span 0.59 eV, or 28% of r²SCAN+rVV10's value."}, {"quantity": "barrier, from the bound precursor to the saddle", "eV": {"r²SCAN+rVV10": 0.29, "optB88-vdW": 0.34, "rev-vdW-DF2": 0.26}, "agreement": "The slab's 3 methods with dispersion span 0.08 eV, or 28% of r²SCAN+rVV10's value."}, {"quantity": "that top less the same reaction's on the clean face, each from its own reactants apart, in its own cell and at its own best site, which needn't be the same one", "eV": {"r²SCAN+rVV10": 1.45, "optB88-vdW": 1.14, "rev-vdW-DF2": 1.31}, "agreement": "The slab's 3 methods with dispersion agree on the sign, and span 0.31 eV, or 21% of r²SCAN+rVV10's value."}, {"quantity": "reaction energy with all the products on the surface, from the layer and the gas apart", "eV": {"r²SCAN+rVV10": -2.92, "optB88-vdW": -2.32, "rev-vdW-DF2": -2.28}, "agreement": "The slab's 3 methods with dispersion agree on the sign, and span 0.64 eV, or 22% of r²SCAN+rVV10's value."}], "states": [{"state": "the reaction's top", "energy_eV": -2.12, "lengths_Å": {"C136–H140": 1.47, "H140–Ru91": 1.69, "C136–Ru91": 2.28}, "height_of_its_Hf_above_the_undisturbed_layer's_highest_heavy_atom_Å": -0.2, "bonded_neighbours_Å": {"Ru91": "H140 1.69, C136 2.28, 9 Ru at 2.61 to 2.74", "C136": "H141 1.09, H142 1.10, N135 1.44, Ru91 2.28", "H140": "Ru91 1.69"}, "bader_charges_e": {"Ru91": 0.06, "C136": 0.2, "H140": -0.04}, "work_function_eV": 3.42, "dipole_e_Å": 1.49}, {"state": "the products on the surface", "energy_eV": -2.92, "lengths_Å": {"C136–H140": 2.59, "H140–Ru91": 1.84, "C136–Ru91": 2.13}, "height_of_its_Hf_above_the_undisturbed_layer's_highest_heavy_atom_Å": -0.2, "bonded_neighbours_Å": {"Ru91": "H140 1.84, C136 2.13, 9 Ru at 2.61 to 2.76", "C136": "H142 1.10, H141 1.10, N135 1.45, Ru91 2.13", "H140": "Ru91 1.84, Ru86 1.86, Ru87 1.87"}, "bader_charges_e": {"Ru91": 0.16, "C136": 0.18, "H140": -0.27}, "work_function_eV": 3.47, "dipole_e_Å": 1.46}], "positions_Å": {"the reaction's top": "Ru76 5.45 12.44 12.32; Ru80 8.15 12.46 12.48; Ru91 8.07 7.78 12.33; Ru96 6.68 10.07 12.49; Hf133 7.01 11.37 15.08; C134 5.53 8.82 15.21; N135 6.76 9.30 14.58; C136 7.74 8.26 14.53; H137 5.73 8.53 16.25; H138 5.11 7.95 14.67; H139 4.76 9.60 15.18; H140 7.25 7.16 13.68; H141 8.77 8.63 14.59; H142 7.60 7.53 15.35; C143 7.98 11.85 17.89; N144 7.82 10.79 16.91; C145 8.47 9.61 17.42; H146 7.54 11.57 18.86; H147 7.50 12.78 17.57; H148 9.04 12.07 18.09; H149 9.56 9.75 17.54; H150 8.08 9.34 18.42; H151 8.33 8.75 16.77; C152 4.78 11.82 17.14; N153 5.50 12.41 16.02; C154 5.38 13.85 16.06; H155 4.96 10.75 17.20; H156 5.11 12.26 18.10; H157 3.70 12.00 17.06; H158 6.05 14.32 16.81; H159 4.36 14.16 16.34; H160 5.60 14.28 15.07; C161 9.99 11.77 14.94; N162 8.76 12.48 14.62; C163 8.88 13.82 15.18; H164 9.94 10.71 14.66; H165 10.21 11.83 16.01; H166 10.86 12.22 14.40; H167 7.93 14.34 15.11; H168 9.64 14.40 14.61; H169 9.20 13.79 16.23"}}], "not_searched": ["No further reaction was searched, since in the learned potential the precursor reacts freely with the face itself."], "rates": {"celsius": [150, 250, 350], "gas_pressure_Pa": 10, "log10_collisions_with_a_site_per_second": [4.1, 4.1, 4.0], "the_whole_molecule": {"vibrations": "estimated", "entropy_of_adsorption_J_per_mol_K_at_250_C_and_1_bar": -321, "desorption": {"log10_prefactor_per_second_at_250_C": 24.6, "arrhenius_activation_energy_eV_at_250_C": {"r²SCAN+rVV10": 2.38, "rev-vdW-DF2": 1.76, "optB88-vdW": 1.89}, "log10_rate_constant_per_second": {"r²SCAN+rVV10": [-3.7, 1.7, 5.4], "rev-vdW-DF2": [3.7, 7.7, 10.4], "optB88-vdW": [2.1, 6.4, 9.3], "spread": [7.4, 6.0, 5.0]}}, "log10_share_of_sites_taken_if_it_did_not_react": {"r²SCAN+rVV10": [0.0, 0.0, -1.3], "rev-vdW-DF2": [-0.1, -3.6, -6.3], "optB88-vdW": [0.0, -2.3, -5.3], "spread": [0.1, 3.6, 5.0]}}, "reactions": [{"equation": "Hf(NMe₂)₄ → C₈H₂₃HfN₄* + H*, by C–H scission", "vibrations": "estimated", "over_its_transition_state_from_the_bound_molecule": {"log10_prefactor_per_second_at_250_C": 13.4, "arrhenius_activation_energy_eV_at_250_C": {"r²SCAN+rVV10": 0.24, "rev-vdW-DF2": 0.22, "optB88-vdW": 0.3}, "log10_rate_constant_per_second": {"r²SCAN+rVV10": [10.5, 11.1, 11.5], "rev-vdW-DF2": [10.9, 11.3, 11.7], "optB88-vdW": [9.9, 10.6, 11.0], "spread": [1.0, 0.7, 0.7]}}, "log10_reverse_rate_constant_per_second": {"r²SCAN+rVV10": [3.1, 5.0, 6.3], "rev-vdW-DF2": [3.7, 5.5, 6.7], "optB88-vdW": [3.9, 5.6, 6.8], "spread": [0.8, 0.6, 0.5]}, "log10_chance_that_a_colliding_molecule_reacts_before_it_leaves": {"r²SCAN+rVV10": [0.0, 0.0, 0.0], "rev-vdW-DF2": [0.0, 0.0, 0.0], "optB88-vdW": [0.0, 0.0, 0.0], "spread": [0.0, 0.0, 0.0]}, "log10_rate_per_site_per_second": {"r²SCAN+rVV10": [4.1, 4.1, 4.0], "rev-vdW-DF2": [4.1, 4.1, 4.0], "optB88-vdW": [4.1, 4.1, 4.0], "spread": [0.0, 0.0, 0.0]}}]}}, "run_times": ["annealing of the layer with the learned potential PET-MAD and D3(BJ), 2 runs (132 to 148 atoms): 364 to 415 s each on 16 vCPUs (AMD EPYC).", "search for the precursor's poses on the layer with the learned potential PET-MAD and D3(BJ), 2 runs (169 to 185 atoms): 701 to 1,063 s each on 16 vCPUs (AMD EPYC).", "search for the precursor's reaction in the layer with the learned potential PET-MAD and D3(BJ), 4 runs (169 to 185 atoms): 2,307 to 3,907 s each on 16 vCPUs (AMD EPYC, Intel Xeon).", "r²SCAN+rVV10 relaxation of a molecule in the DFT code, with the learned potential PET-MAD choosing the steps (37 atoms): 169 s on 16 vCPUs (AMD EPYC).", "r²SCAN+rVV10 single point of a molecule in the DFT code, with a search for lower electronic states (37 atoms): 47 s on 16 vCPUs (AMD EPYC).", "r²SCAN+rVV10 relaxation, with the learned potential PET-MAD choosing the steps, 18 runs (132 to 185 atoms): 109 to 4,014 s each on 16 vCPUs (AMD EPYC, Intel Xeon).", "anneals by molecular dynamics, and relaxations with a learned potential, and not DFT, 9 runs (169 to 185 atoms): 135 to 177 s each on one shared H100.", "r²SCAN+rVV10 single point, with a search for lower electronic states, 13 runs (132 to 185 atoms): 2,618 to 5,025 s each on 16 vCPUs (Intel Xeon).", "r²SCAN+rVV10 search for a saddle in the DFT code, with the learned potential PET-MAD choosing the steps, 7 runs (169 to 185 atoms): 500 to 3,277 s each on 16 vCPUs (AMD EPYC, Intel Xeon).", "r²SCAN+rVV10 relaxation of a molecule in the DFT code, with the learned potential PET-MAD choosing the steps (10 atoms): 28 s on 8 vCPUs (AMD EPYC).", "r²SCAN+rVV10 single point of a molecule in the DFT code, with a search for lower electronic states (10 atoms): 24 s on 8 vCPUs (AMD EPYC).", "rev-vdW-DF2 single point, with a search for lower electronic states, 13 runs (132 to 185 atoms): 850 to 2,962 s each on 16 vCPUs (AMD EPYC, Intel Xeon).", "optB88-vdW single point, with a search for lower electronic states, 13 runs (132 to 185 atoms): 891 to 2,797 s each on 16 vCPUs (AMD EPYC, Intel Xeon).", "rev-vdW-DF2 single point of a molecule in the DFT code, with a search for lower electronic states (37 atoms): 23 s on 16 vCPUs (AMD EPYC).", "optB88-vdW single point of a molecule in the DFT code, with a search for lower electronic states (37 atoms): 24 s on 16 vCPUs (AMD EPYC).", "rev-vdW-DF2 single point of a molecule in the DFT code, with a search for lower electronic states (10 atoms): 25 s on 8 vCPUs (Intel Xeon).", "optB88-vdW single point of a molecule in the DFT code, with a search for lower electronic states (10 atoms): 25 s on 8 vCPUs (Intel Xeon)."]}